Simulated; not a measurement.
{"what": "The passage of one Pd atom through monolayer 1H-MoTe₂ with two Te vacancies, one in each face and as close as they can be.", "series": ["Metals through monolayer 1H-MoTe₂ with two Te vacancies, one in each face and as close as they can be (the metal changes)", "Pd through openings in monolayer 1H-MoTe₂ (the opening changes)", "Pd through sheets with two chalcogen vacancies, one in each face and as close as they can be (the sheet changes)"], "method": "Plane-wave PAW DFT in our DFT code, with a smooth cutoff about 450 eV, Gaussian smearing of 0.01 eV, a dipole correction and a search for lower electronic states at each minimum and top. Structures, and every value that names no other method, are from r²SCAN+rVV10 on Γ alone, at its own lattice constant. The values of HSE06+rVV10, rev-vdW-DF2, RPBE are single points at those structures, and not their own minima or saddles. HSE06's rVV10 has our DFT code's own fitted damping. RPBE has no dispersion. Each value under energies includes the change that r²SCAN+rVV10 gave on a Γ-centred 3×3 k-mesh. The periodic cell is neutral, with one guest, and the sheet free-standing, with no substrate, metal film or field. Energies are static, with no zero-point or thermal terms, and with collinear spin and no spin–orbit coupling.", "search": "The learned potential PET-MAD-S 1.6 proposed the structures: it dropped the atom on up to ten spots of each face (or of one, where they're alike) and put it at 16 random places in the sheet, all within 2.6 Å of the defect's middle, and relaxed 14 ways through, of which 3 had their minima relaxed in DFT. The minima and tops given here were then relaxed in r²SCAN+rVV10, with every atom free and the cell fixed, the tops by a climbing elastic band. The atom was also dropped into the widest channel in r²SCAN+rVV10 itself. The path is the lowest over all those hops, which may be joined through copies by symmetry. Hops that looked far lower than the highest weren't climbed. No path was tried on which the atom stays behind in place of one of the sheet's, so a lower route may exist.", "lab_check": "The barriers are unchecked, as we found no measured one for a metal's passage through a known opening. Against related measurements, mostly on supported sheets or bulk crystals, r²SCAN+rVV10 missed two of our marks. Taking a top under the free atom's energy plus 0.3 eV as passable, it gave 4 of 5 reported outcomes (3 of them inferred with DFT's help), but not the only one that was blocked, Au at bilayer silica. For K on graphene it gave a binding 46% (0.46 eV) stronger, and a height just over 7% lower, than those on graphite, against marks of 25% and 7%. It met our marks on 6 bond lengths in graphene's holes (1.2% off on average; 4 are EXAFS fits of N-doped carbon powders) and on adatoms' sites and magnetism (5 of 6 right, but not Co's site).", "known_errors": "The search can miss a lower path or minimum. A second one, with other random starts and twice the effort, moved 5 of 58 random cases' barriers by over 0.1 eV: one down by 0.4 eV (53%), and four up by 8 to 14%. Another learned potential led DFT to a barrier over 0.1 eV lower in 2 of 27 (by 4 to 5%), and to such a deeper minimum in 1 of 28 (by 7% of its binding). Cells about twice as large moved 10 barriers by 0.05 eV on average (1.5% of their mean, but 45% of the smallest), and their binding energies by up to 7%, though the cases that depend most on the k-mesh weren't among them. In 4 cases VASP, on the same structures, differed by up to 0.02 eV in the barrier (at most 8%) and up to 0.13 eV in the binding energy (29% of that one).", "definitions": "A minimum counts if the guest has pulled none of the sheet's atoms from its place and lies within 3.4 Å of the defect's axis, or else only where no other was found. A landing is the lowest such one that an atom dropped from that side relaxed into, which can lie within the sheet, or at which the proposed paths stopped at over 2.3 Å from the middle on that side, if the way from there has the same top. A barrier is the path's top over that landing, so it leaves out the energy to get away again afterwards. The binding energy is the free atom's and the empty sheet's, less that of the deepest minimum that counts, which needn't lie on the path. A height is over the sheet's middle plane, as that lies about the atom. The solid metal is fcc Pd.", "empty_sheet": {"cell": "Mo21Te40", "unstrained_lattice_constant_A": 3.54, "faces_are_alike": true, "widest_straight_channel_radius_to_the_nuclei_A": 1.87, "cell_moment_muB": {"r²SCAN+rVV10": 0.0, "HSE06+rVV10": 0.0, "rev-vdW-DF2": 0.0, "RPBE": 0.0}, "highest_filled_and_lowest_empty_level_from_the_upper_vacuum_eV": {"r²SCAN+rVV10": [-5.1, -4.03], "HSE06+rVV10": [-5.35, -3.89]}, "about": "This is the lowest form that was found from starts near the plain cut. One whose atoms have hopped to other sites could be lower.", "largest_move_as_the_opening_relaxed_A": 0.45}, "free_atom_moment_muB": {"r²SCAN+rVV10": 0.0, "HSE06+rVV10": 0.0, "rev-vdW-DF2": 0.0, "RPBE": 0.0}, "outcome": "In r²SCAN+rVV10 the opening holds the atom 1.4 eV more tightly than the perfect sheet does, so getting away costs more than passing.", "energies": {"barrier_from_above_eV": {"r²SCAN+rVV10": 1.11, "HSE06+rVV10": 0.93, "rev-vdW-DF2": 1.28, "RPBE": 1.31}, "binding_energy_eV": {"r²SCAN+rVV10": 4.27, "HSE06+rVV10": 3.87, "rev-vdW-DF2": 3.96, "RPBE": 3.08}, "top_over_the_free_atom_eV": {"r²SCAN+rVV10": -3.16, "HSE06+rVV10": -2.94, "rev-vdW-DF2": -2.68, "RPBE": -1.77}, "deepest_minimum_over_the_solid_metal_eV": {"r²SCAN+rVV10": 0.17}, "top_over_the_solid_metal_eV": {"r²SCAN+rVV10": 1.28}, "deepest_minimum_over_an_adatom_on_the_perfect_sheet_eV": {"r²SCAN+rVV10": -1.39, "HSE06+rVV10": -1.36, "rev-vdW-DF2": -1.43, "RPBE": -1.32}, "top_over_an_adatom_on_the_perfect_sheet_eV": {"r²SCAN+rVV10": -0.28, "HSE06+rVV10": -0.43, "rev-vdW-DF2": -0.15, "RPBE": -0.01}}, "agreement": {"barrier_from_above": "The 4 functionals span 0.38 eV (34% of r²SCAN+rVV10's value), and agree on the sign.", "binding_energy": "The 4 functionals span 1.19 eV (28% of r²SCAN+rVV10's value), and agree on the sign.", "top_over_the_free_atom": "The 4 functionals span 1.39 eV (44% of r²SCAN+rVV10's value), and agree on the sign."}, "rates": {"about": "log₁₀ of the passages a second of an atom at the upper landing, by Arrhenius's law with an assumed, and not calculated, attempt frequency of 10¹³ per second. It leaves out getting away on the far side, and the atom's leaving by easier ways.", "at_100_C": {"r²SCAN+rVV10": -2.0, "HSE06+rVV10": 0.4, "rev-vdW-DF2": -4.3, "RPBE": -4.7, "spread_in_decades": 5.1}, "at_400_C": {"r²SCAN+rVV10": 4.7, "HSE06+rVV10": 6.0, "rev-vdW-DF2": 3.4, "RPBE": 3.2, "spread_in_decades": 2.8}}, "landing_from_above": {"height_A": 2.12, "nearest_neighbours_A": {"Mo": [2.69, 2.69, 2.69]}, "guest_hirshfeld_moment_muB": 0.0, "guest_bader_charge_e": -0.25, "largest_move_of_a_sheet_atom_A": 0.06, "cell_moment_muB": {"r²SCAN+rVV10": 0.0, "HSE06+rVV10": 0.0, "rev-vdW-DF2": 0.0, "RPBE": 0.0}, "highest_filled_and_lowest_empty_level_from_the_upper_vacuum_eV": {"r²SCAN+rVV10": [-5.0, -3.92], "HSE06+rVV10": [-5.25, -3.78]}}, "top_of_the_path": {"height_A": 1.14, "nearest_neighbours_A": {"Mo": [2.5, 2.56, 2.56]}, "guest_hirshfeld_moment_muB": 0.0, "guest_bader_charge_e": -0.54, "sheet_bonds_opened": ["Mo–Mo from 2.76 to 4.06 Å", "Mo–Mo from 2.76 to 3.88 Å", "Mo–Mo from 2.76 to 3.87 Å"], "largest_move_of_a_sheet_atom_A": 0.74, "cell_moment_muB": {"r²SCAN+rVV10": 0.0, "HSE06+rVV10": 0.0, "rev-vdW-DF2": 0.0, "RPBE": 0.0}, "highest_filled_and_lowest_empty_level_from_the_upper_vacuum_eV": {"r²SCAN+rVV10": [-4.87, -4.34], "HSE06+rVV10": [-5.25, -4.23]}, "energy_of_bending_the_sheet_alone_eV": 2.19}, "path": {"about": "From above to below, in r²SCAN+rVV10, without the finer mesh. Energies count from the landing from above, and the images' include the smearing's entropy.", "steps": [{"minimum_eV": 0.0, "height_A": 2.12, "nearest_neighbours_A": {"Mo": [2.69, 2.69, 2.69]}}, {"hop": "climbed", "top_eV": 1.07, "images_height_A": [2.12, 1.89, 1.54, 1.14, 0.73, 0.4, 0.0], "images_eV": [0.0, 0.32, 0.92, 1.07, 1.03, 0.92, 0.77], "images_cell_moment_muB": [0.0, 0.0, 0.0, 0.0, 0.0, 0.0, 0.0]}, {"minimum_eV": 0.77, "height_A": 0.0, "nearest_neighbours_A": {"Mo": [2.4, 2.4, 2.4]}}, {"hop": "climbed", "top_eV": 1.07, "images_height_A": [0.0, -1.14, -1.56, -1.87, -2.12], "images_eV": [0.77, 1.07, 0.9, 0.37, 0.0], "images_cell_moment_muB": [0.0, 0.0, 0.0, 0.0, 0.0]}, {"minimum_eV": 0.0, "height_A": -2.12, "nearest_neighbours_A": {"Mo": [2.69, 2.69, 2.69]}}], "crosses_this_far_from_the_axis_A": 0.0, "higher_paths_tops_eV": [1.39, 1.43]}, "structures": {"about": "Cartesian positions in Å, from r²SCAN+rVV10, of the guest and of 24 of the sheet's atoms about its way.", "cell": [[15.928, 3.065, 0.0], [-10.619, 12.261, 0.0], [0.0, 0.0, 18.0]], "empty": ["Mo -1.38 0.81 0.00", "Mo -3.51 4.02 0.00", "Te -1.70 2.90 1.77", "Te -1.70 2.90 -1.77", "Mo 3.48 -2.01 0.00", "Mo 1.39 0.79 0.00", "Te 3.36 0.02 1.77", "Te 3.36 0.02 -1.77", "Mo 0.00 4.02 0.00", "Te 1.70 2.88 1.77", "Te 1.70 2.88 -1.77", "Mo 5.24 1.03 0.00", "Mo 3.51 4.01 0.00", "Mo -1.73 -5.05 0.00", "Mo -3.48 -2.01 0.00", "Te -1.66 -2.92 1.77", "Te -1.66 -2.92 -1.77", "Mo -5.23 1.04 0.00", "Te -3.35 0.03 1.77", "Te -3.35 0.03 -1.77", "Mo 1.72 -5.05 0.00", "Mo -0.01 -1.60 0.00", "Te 1.65 -2.91 1.77", "Te 1.65 -2.91 -1.77"], "landing_from_above": ["Pd 0.00 0.00 2.11", "Mo -1.43 0.84 -0.01", "Mo -3.51 4.03 0.00", "Te -1.70 2.91 1.77", "Te -1.70 2.92 -1.79", "Mo 3.49 -2.02 0.00", "Mo 1.44 0.82 -0.01", "Te 3.37 0.02 1.77", "Te 3.38 0.01 -1.79", "Mo 0.00 4.03 0.00", "Te 1.70 2.89 1.76", "Te 1.70 2.91 -1.78", "Mo 5.24 1.03 0.00", "Mo 3.52 4.02 0.00", "Mo -1.73 -5.05 0.00", "Mo -3.49 -2.01 0.00", "Te -1.67 -2.92 1.77", "Te -1.68 -2.93 -1.78", "Mo -5.24 1.04 0.00", "Te -3.35 0.03 1.76", "Te -3.37 0.02 -1.78", "Mo 1.72 -5.05 0.00", "Mo -0.01 -1.65 -0.01", "Te 1.65 -2.92 1.76", "Te 1.67 -2.93 -1.78"], "top_of_the_path": ["Pd 0.00 0.07 1.15", "Mo -2.03 1.15 0.02", "Mo -3.39 4.14 0.00", "Te -1.75 3.05 1.90", "Te -1.74 3.02 -1.88", "Mo 3.38 -1.95 0.01", "Mo 2.03 1.14 0.02", "Te 3.53 -0.02 1.90", "Te 3.50 -0.01 -1.89", "Mo 0.00 3.89 0.01", "Te 1.75 3.04 1.90", "Te 1.74 3.02 -1.88", "Mo 5.29 0.85 0.00", "Mo 3.39 4.14 0.00", "Mo -1.87 -5.01 -0.01", "Mo -3.38 -1.94 0.01", "Te -1.74 -3.02 1.85", "Te -1.73 -3.00 -1.86", "Mo -5.30 0.86 0.00", "Te -3.53 -0.01 1.90", "Te -3.50 -0.01 -1.89", "Mo 1.87 -5.02 -0.02", "Mo 0.00 -2.16 0.02", "Te 1.73 -3.02 1.85", "Te 1.73 -3.01 -1.86"]}, "run_times": ["relaxation with r²SCAN+rVV10 in our DFT code (3 atoms): 9 s on 8 vCPUs (AMD EPYC).", "starting structures, relaxed by the learned potential PET-MAD-S 1.6 (61 atoms): 36 s on 4 vCPUs (AMD EPYC).", "r²SCAN+rVV10 relaxations in our DFT code, with searches for lower electronic states, 21 runs (61 to 62 atoms): 113 to 326 s each on 16 vCPUs (AMD EPYC).", "a search for resting places and paths, by the learned potential PET-MAD-S 1.6 (62 atoms): 738 s on 8 vCPUs (Intel Xeon).", "r²SCAN+rVV10 climbing elastic band in our DFT code, with a search for lower electronic states at its top, 8 runs (62 atoms): 755 to 4,023 s each on 16 vCPUs (AMD EPYC, Intel Xeon).", "single points in our DFT code, with searches for lower electronic states, by r²SCAN+rVV10, rev-vdW-DF2, RPBE, 4 runs (1 to 62 atoms): 143 to 982 s each on 16 vCPUs (AMD EPYC).", "HSE06+rVV10 single point in our DFT code, started from r²SCAN+rVV10's, with searches for lower electronic states, 4 runs (1 to 62 atoms): 25 to 65 s each on one H200.", "single points in our DFT code, with searches for lower electronic states, by r²SCAN+rVV10 (61 atoms): 358 s on 16 vCPUs (AMD EPYC).", "r²SCAN+rVV10 relaxation of the solid metal in our DFT code (1 atoms): 8 s on 8 vCPUs (AMD EPYC)."]}